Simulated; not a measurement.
{"formula": "Sc2Mg3Cu2", "space_group": "Cmmm", "property": "Bader charges", "method": {"name": "r²SCAN, with Bader's analysis of the density", "program": "our DFT code", "known_error": "In our tests on over 100 crystals, our DFT code's and VASP's mean charges of an element differed by 0.01 e in the median, and by about 0.3 e at most, in perchlorates, where our DFT code's match a calculation with all the electrons."}, "notes": ["Sites are numbered by element in the order of the structure's list, and are given only where an element's atoms differ by 0.05 e or more.", "A Bader charge is not an oxidation state: in a salt it's usually smaller, and in an alloy it also counts how the atoms share the space.", "Our own script averages the atoms' charges, and gives any maximum of the density on a bond between two like atoms of a non-metal or metalloid to those atoms.", "Electrons between the atoms, as in an electride, count as an atom's unless the density has a maximum there."], "structure": {"cell": {"a": 4.231, "b": 19.991, "c": 3.259}, "sites": [["Sc", "4i", 0, 0.1775, 0], ["Mg", "2a", 0, 0, 0], ["Mg", "4j", 0, 0.4186, 0.5], ["Cu", "4j", 0, 0.2853, 0.5]], "relaxed_in": "r²SCAN", "starting_structure": "a calculated one from the Alexandria database"}, "values": {"mean_charges_e": {"Sc": 1.42, "Mg": 0.2, "Cu": -1.73}, "charges_of_unlike_sites_e": {"Mg1": -0.65, "Mg2": 0.63}, "mean_basin_volumes_Å3": {"Sc": 13.1, "Mg": 20.6, "Cu": 24.9}}, "ground_state": {"method": "r²SCAN", "program": "our DFT code", "energy_above_hull_meV_per_atom": 11, "magnetic_order": "none"}, "run_times": {"this_property": ["Our DFT code, r²SCAN single point with Bader charges (7 atoms, 704 k-points): 31 s on 4 vCPUs (AMD EPYC)."]}}